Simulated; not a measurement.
{"formula": "GaHf5S8", "space_group": "C2/m", "property": "optical response and colour of a metal", "method": {"name": "r²SCAN", "program": "dft", "known_error": "In our tests on 21 metals, its reflectance near 633 nm missed the measured one by 4 percentage points in the median, but by 19 to 28 in copper, TiN and AuAl₂, and in an earlier test by 38 in VN."}, "notes": ["The spectrum is that of independent particles, without local fields or spin–orbit coupling. The free electrons' damping isn't calculated, but taken as 0.1 eV. The transitions between bands are smeared by 0.1 eV, and their lifetimes, which would smooth peaks and dips, are left out.", "A reflectance is a flat surface's at normal incidence, and the colour is that of its mirror reflection in daylight. They and ε are means over polarisations. The film is free-standing and has that mean ε, and the sunlight is AM1.5G. The sphere is far smaller than the wavelength, and a value for a range is a mean over photon energy. The dip is the lowest clear local minimum from 390 to 750 nm, and its place is only rough.", "The lowest plasmon is taken as the first energy at which ε₁ rises through zero with an ε₂ under 2, or under 5 if that zero is sharp. The strongest peak of energy loss can lie far higher. Over 8 eV ε₁ often grazes zero, so the plasmon can be many eV wide, and another zero could have counted. Its energy hasn't been tested against measurement."], "values": {"unscreened_plasma_energy_of_free_electrons_eV": 2.31, "least_unscreened_plasma_energy_over_polarisations_eV": 1.31, "polarisation_of_plasmon_and_onset": "in the direction in which the crystal conducts best", "lowest_plasmon_eV": 20.2, "interband_onset_eV": null, "reflectance_percent": {"450 nm": 24, "550 nm": 22, "633 nm": 27, "650 nm": 29}, "permittivity_at_633_nm": {"ε1": 1.7, "ε2": 4.4}, "dip_in_reflectance": {"wavelength_nm": 490, "reflectance_percent": 20}, "interband_ε2": {"0.5 eV": 37, "0.75 eV": 22, "1 eV": 18, "1.25 eV": 14, "1.5 eV": 11, "2 eV": 4.3, "3 eV": 5.1, "5 eV": 5.9}, "colour_CIELAB": {"L*": 55, "a*": 7, "b*": -1, "C*": 7}, "sunlight_absorbed_by_an_opaque_piece_percent": 61, "daylight_through_a_10_nm_film_percent": 64, "width_of_hyperbolic_range_eV": 0.0, "absorption_of_a_small_sphere_in_water_um2_per_um3": {"400 to 700 nm": 16, "700 to 1350 nm": 12}, "mean_interband_ε2_from_800_to_2500_nm": 19}, "structure": {"cell": {"a": 18.382, "b": 3.553, "c": 9.396, "beta": 104.16}, "sites": [["Ga", "2a", 0, 0, 0], ["Hf", "2d", 0, 0.5, 0.5], ["Hf", "4i", 0.1672, 0, 0.4924], ["Hf", "4i", 0.2061, 0, 0.8502], ["S", "4i", 0.0763, 0, 0.6642], ["S", "4i", 0.2585, 0, 0.3258], ["S", "4i", 0.3398, 0, 0.0016], ["S", "4i", 0.4106, 0, 0.6691]], "relaxed_in": "r²SCAN", "starting_structure": "a guess, made by putting other elements into a known structure and scaling its cell"}, "ground_state": {"method": "r²SCAN", "program": "dft", "energy_above_hull_meV_per_atom": 121, "magnetic_order": "none"}, "notes_on_the_results": {"notes": ["The free electrons' plasma energy is 2.31 eV (3.4 along b, 1.6 at 19° from a and 1.3 at 33° from c). The plasmon is given for light polarised in the direction in which the crystal conducts best. That polarisation's ε₁ first rises through zero at 2.07 eV, but with an ε₂ of 4.3 that is too damped to count as a plasmon. With such a loss a zero counts only if its width is under a fifth of its energy, and this one's width is 1.08 eV. The lowest zero that is sharp, or has little loss, is the plasmon at 20.20 eV.", "Up to 8 eV, the mean ε₂ of the transitions between bands has local peaks of 7.0 at 3.8 eV and 7.3 at 6.7 eV. For light polarised in the direction in which the crystal conducts best, the ε₂ of the transitions between bands is already over 1 at 0.3 eV, the lowest energy that is looked at, so no onset is given. A clear window, in which it stays under 1 just above the plasmon, is looked for only where the plasmon lies under 5 eV.", "At 633 nm, by axis, ε is −1.1 + 4.3i along b, 1.6 + 4.1i at 4° from a and 4.6 + 4.7i nearly perpendicular to the ab plane. Depending on the polarisation, the reflectance runs from 21 to 36%, a contrast of 15 points.", "Between 0.5 and 5 eV, a small sphere of it in water absorbs with its most prominent peak at 1.84 eV, where its cross-section for each volume is 27 μm² per μm³ and ε is −3.4 + 4.8i for the polarisation that absorbs most. By 5 eV that cross-section has risen further, to 34. The sphere's plasmon needs ε₁ near −3.5 and a small ε₂.", "From 0.3 eV, the lowest energy that is looked at, to 2.06 eV, ε₁ is negative for one polarisation and positive for another, and that is the widest of several such stretches. But to count as hyperbolic it has to be larger in size than ε₂ in both, and no such range is 0.05 eV wide. Within that stretch it comes nearest at 1.84 eV, where ε is −3.4 + 4.8i along b and 3.2 + 4.7i nearly perpendicular to the ab plane."]}, "run_times": {"this_property": ["r²SCAN single point with independent-particle optics (14 atoms, 192 k-points, 96-point k-mesh for the optics, 207 bands, k·p interpolation between the k-points): 54 s on 16 vCPUs (Intel Xeon)."]}}